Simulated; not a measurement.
{"formula": "CaVTeO6", "space_group": "P-31c", "property": "lattice thermal conductivity", "of": {"temperature_K": 600}, "method": {"name": "the phonons' Boltzmann equation with three-phonon, four-phonon and isotope scattering but none by spins, and wave-like tunnelling between branches, on forces from r²SCAN", "program": "The DFT code, phono3py 4.13 and FourPhonon 1.3, with our own scripts for the force constants", "known_error": "In our tests near 300 K, some in PBEsol, crystals that were too anharmonic for this method or had imaginary modes came out at 0.3 to 4 times the measured value."}, "notes": ["The crystal is taken as perfectly ordered, and any mixing of its elements on one kind of site, as in a solid solution, would usually lower the conductivity, and greatly if their masses differ widely.", "Wavevectors q are in the reciprocal axes of the conventional cell.", "The values leave out spin–orbit coupling.", "The remaining notes are on the crystal's structure and ground state.", "r²SCAN can choose the wrong magnetic order, or give one to a crystal that really has none."], "caution": "Some of these results are doubtful; see the notes after them.", "structure": {"cell": {"a": 5.126, "c": 10.03}, "sites": [["Ca", "2b", 0, 0, 0], ["V", "2c", "1/3", "2/3", 0.25], ["Te", "2d", "2/3", "1/3", 0.25], ["O", "12i", 0.0008, 0.3758, 0.6437]], "relaxed_in": "r²SCAN", "starting_structure": "a calculated one from the Alexandria database"}, "values": {"conductivity_W_per_m_K": null}, "ground_state": {"method": "r²SCAN", "program": "dft", "energy_above_hull_meV_per_atom": 38, "magnetic_order": "antiferromagnetic"}, "notes_on_the_results": {"notes": ["Those differ slightly, which adds to the error of any difference between the runs, and can by itself fail a check.", "The conductivity isn't settled, since at 600 K the calculated widths of its phonons are on average 31.9% of their frequencies, counting none as over 100%, and we trust this perturbation theory only up to 8%. The fitted force constants give no imaginary phonon.", "The solution itself came to 1.20 W/(m K), as a mean over directions. That and the figures below may be far off, and count as no values. In our tests, crystals that were too anharmonic mostly came out at 0.4 to 0.9 times their measured conductivities, but CuI at 4 times. The force constants were fitted to the forces in 40 randomly displaced supercells, with Born charges found by perturbation theory with PBEsol+U, on the crystal as relaxed in that, with a U of 2.4 eV on V.", "By direction, the solution came to 1.32 W/(m K) in the plane of a and b, and 0.97 along c.", "The forces are those of the antiferromagnetic state that was calculated, at 0 K. Its spins then have less symmetry than the crystal, so the fit averages the force constants over their domains, and misses the harmonic forces by 4.3%. Heat that the spins carry is left out, and so is their scattering of phonons. That scattering would lower the lattice's part, above all where the spins are disordered. In our test at 300 K, MnF₂, MnO and MnTe, and NiO and Fe₂O₃ with a U, came out at 0.7 to 1.4 times their measured conductivities, but Cr₂O₃ at 3.4 times.", "The heat capacity is 3.01 MJ/(m³ K). In displacements as large as classical thermal motion's, the cubic forces are 22% of the harmonic ones. The strongest bonds set that figure, which says little of a loosely held atom. Over all the modes, most of which carry little heat, the phonons' widths are on average 31.9% of their frequencies. Four-phonon collisions make 4% of the scattering of those that carry the heat.", "Half of the heat is carried by phonons below 67 cm⁻¹, and nine tenths below 412, in a spectrum that reaches 725. Half is carried by free paths of over 2.8 nm, in modes that hold 0.44% of the heat capacity. Half is carried by phonons that are faster than 3.3 km/s, and half by those that live longer than 0.76 ps. These medians follow whichever modes still carry the heat, so more scattering can raise them.", "By frequency, in steps of 100 cm⁻¹ from zero, the shares of the heat are 68, 13, 3, 5, 2 and 4%, with 4% above 600. By branch, counted from the lowest at each wavevector, the first 6 carry 10, 16, 21, 12, 9 and 7%, and the other 48 together 26%.", "These are the 8 modes with the largest shares of the heat on this mesh of 405 wavevectors, each with its number of equivalent wavevectors, its frequency, speed and lifetime, and their joint share: branch 3 at q = (0, 0, 1/5), ×2, 34 cm⁻¹, 5.0 km/s, 15 ps, 14.3%; branch 2 at q = (1/9, 0, 1/5), ×12, 35 cm⁻¹, 3.3 km/s, 2.7 ps, 6.6%; branch 4 at q = (1/9, 0, 1/5), ×12, 67 cm⁻¹, 6.1 km/s, 0.76 ps, 6.3%; branch 3 at q = (1/9, 0, 0), ×6, 61 cm⁻¹, 7.1 km/s, 0.60 ps, 4.2%; branch 5 at q = (1/9, 0, 2/5), ×12, 81 cm⁻¹, 4.7 km/s, 0.82 ps, 3.1%; branch 1 at q = (1/9, 0, 1/5), ×12, 34 cm⁻¹, 3.4 km/s, 1.0 ps, 2.8%; branch 5 at q = (0, 0, 2/5), ×2, 65 cm⁻¹, 4.3 km/s, 4.3 ps, 2.4%; branch 2 at q = (1/9, 0, 0), ×6, 31 cm⁻¹, 3.7 km/s, 1.3 ps, 2.4%. The modes nearest Γ also stand for the longer waves that the mesh misses, so their shares, and those of the lowest frequencies, depend on the mesh.", "It would be 1% higher without four-phonon scattering, the same with one isotope of each element, and the same by relaxation times, which treat every collision as resisting the flow. Tunnelling between modes gives 69% of it, or 0.83 W/(m K), which is left out of the shares of the heat above. Our own correction for the longest sound waves, which phono3py's mesh samples poorly, gives 5% of the conductivity. In grains of 100 nm, whose walls scatter every phonon, it is 1.16 W/(m K), or 97% as much. That includes 0.83 W/(m K) of tunnelling, which was calculated again with the walls' scattering added to the modes' widths. Of the heat in those grains, tunnelling aside, half is carried below 69 cm⁻¹ and nine tenths below 455, and the lowest three branches carry 42%. With tunnelling, the conductivity within such a grain is 1.31 W/(m K) along a, 1.31 along b and 0.87 along c. Tunnelling isn't calculated again for the mean values without four-phonon scattering and with one isotope of each element, but is held at 0.83 W/(m K).", "By the fitted force constants, the lowest optical mode at Γ is 71 cm⁻¹, moving the atoms mostly perpendicular to c, with 49% of its kinetic energy on Te, 35% on O and 16% on V; and the lowest mode of the waves that double the cell, at A, is 48 cm⁻¹, moving the atoms mostly perpendicular to c, with 43% of its kinetic energy on Te, 32% on O and 16% on V. A mode can be low because its atoms are heavy, so these shares needn't show which atom is held most loosely.", "At 600 K its phonons are strongly damped. Heat then also shifts their frequencies, which is left out, and can change the value by a third or more.", "A separate calculation of its harmonic spectrum, by frozen waves, found no imaginary mode at its own wavevectors.", "The remaining notes are on the crystal's structure and ground state.", "In its magnetic order, a distortion strains the crystal by up to 1.7% and shifts atoms by up to 0.05 Å, which is averaged out in the structure that is given.", "Without a U, the gap in r²SCAN of a compound with moments on an open d shell can be several times too narrow."]}, "run_times": {"this_property": ["Drawing of randomly displaced supercells: 3 s on 4 vCPUs (AMD EPYC).", "r²SCAN single point, 43 runs (spin-polarised): from 98 s (108 atoms, 2×2×2 k-mesh) to 8.1 min (180 atoms, 9 k-points) on 16 vCPUs (AMD EPYC), summing to 2.3 h.", "r²SCAN single point (180 atoms, 4 k-points, spin-polarised): 17 min on 16 vCPUs (AMD EPYC).", "PBEsol+U single point, 2 runs (36 atoms, 24 k-points, spin-polarised): 26 to 38 s each on 4 vCPUs (AMD EPYC).", "PBEsol+U single point (36 atoms, 90 k-points, spin-polarised): 26 s on 16 vCPUs (AMD EPYC).", "PBEsol+U search for the lowest filling of the orbitals (36 atoms, 6 k-points, spin-polarised, light settings): 2.5 min on 4 vCPUs (AMD EPYC).", "PBEsol+U relaxation (36 atoms, 24 k-points, spin-polarised, 8 steps): 40 s on 16 vCPUs (AMD EPYC).", "PBEsol+U single point with band energies, 3 runs (36 atoms, 90 k-points, spin-polarised): from 24 s (bands at 10 k-points) to 63 s (bands at 75 k-points) on 16 vCPUs (AMD EPYC), summing to 2.1 min.", "PBEsol+U DFPT permittivity and Born charges with their ground state (36 atoms, 54 k-points, further k-points of its own for the field's response, spin-polarised): 89 s on 16 vCPUs (AMD EPYC).", "phono3py and FourPhonon, phonon Boltzmann transport with three-phonon scattering and randomly sampled four-phonon processes, after a fit of force constants to given forces (18 atoms, 405 three-phonon q-points): 3.5 min on 16 vCPUs (Intel Xeon).", "Together these used 44 vCPU-hours."]}}